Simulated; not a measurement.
{"property": "migration barrier of a dopant or an impurity", "host": "GaN", "host_structure": "wurtzite", "guest": "F", "defect": "interstitial F", "charge": -1, "unpaired_electrons": 0, "choice_of_charge": "A rough first look in r²SCAN tried the charges +1 and −1. This one was taken as the lowest of those over part of the gap. It needn't be the stable one at a given Fermi level.", "definition": "The highest point of the lowest path that was found on which the guest can travel without end in at least one direction, counted from the defect's lowest form (a form is a relaxed local minimum), at a fixed charge and spin. As for diffusion in equilibrium, the path needn't pass through that form, though a guest that starts there has to get out of it first. The guest may take a host atom's site while that atom stays beside it (within 3.3 Å for the lowest form, unless the path has a lower one, and about 4.7 Å on the way, or 0.3 Å more in the larger cell). It leaves out the energy to form the defect, and any trapping at others.", "method": "Plane-wave PAW DFT in our DFT code, on the host's r²SCAN lattice, with the supercell fixed and all atoms free. Forms were relaxed from many starts and joined by climbing-image elastic bands, in r²SCAN at 420 eV, in 96 sites with one mean-value k-point. The search then went on from its low forms and hops in 300 sites with one mean-value k-point. In all it took 42 relaxations and 15 bands in r²SCAN. r²SCAN's barrier is from single points on the deciding structures, at 520 eV with 2×2×2 k-points. HSE06's adds to each of those the change from r²SCAN to HSE06 in the 96-site cell, where both relaxed the forms and the bands. HSE06 had no search of its own. The barrier has no spin polarisation. Single points at 420 eV, with the searches' k-points, then tested the lowest form and the highest saddle against r²SCAN's triplet and, if that lay under 2.5 eV above, against a start with opposite spins. Warnings about magnetism can come from those. A charged cell has a uniform background, and no correction, which would nearly cancel in a barrier. There is no zero-point, thermal, spin–orbit or added dispersion term.", "known_errors": "Against measured barriers of interstitials, r²SCAN missed 13 in covalent semiconductors, mostly silicon, by 0.11 eV on average (at worst 0.75 too low); 5 of H, Li and He in TiO₂, SnO₂ and In₂O₃ by 0.42 eV on average (at worst 1.15 too low); and 10 loosely measured ones, most in nitrides, by 0.43 eV on average (at worst 1.15 too low). HSE06 did about as well. None was of a halogen or in HfO₂, ZrO₂ or Al₂O₃, and a measured barrier can include trapping or be along a harder direction. The search can miss a lower form or path. A second one, with other random starts and twice the effort, moved 3 of 97 barriers by over 0.1 eV. VASP, on the same structures, came within 0.02 eV of 18 r²SCAN barriers of closed-shell defects in hosts with a gap, on average, and 0.11 at worst.", "migration_barrier_eV": {"r2SCAN": 2.03, "HSE06": 2.04}, "r2SCAN_barrier_is_for_travel": "along [0 0 1]", "directions": {"about": "These are r²SCAN's as relaxed, and those by extent count from form A. Directions and planes are in the conventional cell, and stand for their equivalents, which together may span more dimensions than one path does. All but the lowest had a lighter search, and so are upper bounds.", "r2SCAN_barriers_by_extent_of_travel_eV": {"along [0 0 1]": 2.03, "in all three dimensions": 2.16}}, "path": {"about": "Structures and energies here are r²SCAN's as relaxed, before the final single points, and energies count from form A. A letter stands for all of a form's copies by symmetry, and a hop may be taken either way. Up to five of the lowest forms are listed, with those on the path. Other atoms than those named may lie well off their sites.", "forms": {"A": {"r2SCAN_energy_eV": 0.0, "is": "F between the sites. Nearest to the guest are 3 Ga at 1.97 Å and 6 N at 2.31 to 2.42 Å."}}, "hops": [{"hop": 1, "between": ["A", "A"], "largest_moves": "F by 2.6 Å", "r2SCAN_energies_along_it_eV": [0.0, 0.95, 2.03, 1.56, 0.44, 0.0], "is_the_highest": true}], "a_sequence_of_hops_that_repeats": [1], "at_the_highest_saddle": "Nearest to the guest are 3 Ga at 1.92 Å and 3 N at 2.14 Å."}, "r2SCAN_as_relaxed_by_sites_in_the_supercell_eV": {"96": 2.04, "300": 2.03, "96, for the larger cell's form and saddle": 2.04}, "structures": {"about": "The cells are the host's r²SCAN ones. The atoms are those within 4.5 Å of the guest, in Å from it, as r²SCAN relaxed them. The saddle needn't lie beside the lowest form.", "space_group": "P6_3mc (186)", "conventional_cell_ang": [[3.183, 0.0, 0.0], [-1.591, 2.757, 0.0], [0.0, 0.0, 5.183]], "supercell_ang": [[0.0, 0.0, 15.55], [15.915, 0.0, 0.0], [-7.957, 13.783, 0.0]], "lowest_form": ["F 0.00 0.00 0.00", "Ga 1.57 -0.91 -0.77", "Ga 0.00 1.82 -0.77", "Ga -1.57 -0.91 -0.77", "N 0.00 1.95 1.25", "N 1.68 -0.97 1.25", "N -1.69 -0.97 1.25", "N 1.66 0.96 -1.48", "N 0.00 -1.92 -1.48", "N -1.66 0.96 -1.48", "Ga 1.58 0.91 1.80", "Ga 0.00 -1.82 1.80", "Ga -1.58 0.91 1.80", "Ga 3.20 1.84 -0.79", "Ga -3.20 1.84 -0.79", "Ga 0.00 -3.69 -0.79", "N 3.18 1.84 1.17", "N 0.00 -3.68 1.17", "N -3.19 1.84 1.17", "Ga 0.00 -1.85 -3.39", "Ga 1.60 0.93 -3.39", "Ga -1.61 0.93 -3.39", "N 3.19 -1.84 -1.42", "N 0.00 3.68 -1.42", "N -3.19 -1.84 -1.42", "Ga 3.23 -1.86 1.85", "Ga 0.00 3.73 1.85", "Ga -3.23 -1.86 1.85", "N 1.59 0.92 3.77", "N -1.60 0.92 3.77", "N 0.00 -1.84 3.77", "N 1.59 -0.92 -4.03", "N 0.00 1.84 -4.03", "N -1.59 -0.92 -4.03"], "highest_saddle": ["F 0.00 0.00 0.00", "Ga 1.61 0.93 0.49", "Ga -1.61 0.93 0.49", "Ga 0.00 -1.86 0.49", "N 0.00 2.14 -0.12", "N 1.85 -1.07 -0.12", "N -1.85 -1.07 -0.12", "Ga 0.00 1.89 -2.01", "Ga 1.64 -0.95 -2.01", "Ga -1.64 -0.95 -2.01", "N 1.59 0.92 2.45", "N -1.60 0.92 2.45", "N 0.00 -1.84 2.45", "N 1.58 0.91 -2.67", "N -1.58 0.91 -2.67", "N 0.00 -1.83 -2.67", "Ga 0.00 1.85 3.07", "Ga 1.60 -0.93 3.07", "Ga -1.60 -0.93 3.07", "N 3.21 1.86 -0.12", "N -3.21 1.86 -0.12", "N 0.00 -3.71 -0.12", "Ga 3.32 -1.92 0.55", "Ga 0.00 3.84 0.55", "Ga -3.32 -1.92 0.55", "Ga 3.18 1.84 -2.06", "Ga -3.18 1.84 -2.06", "Ga 0.00 -3.67 -2.06", "N 0.00 3.72 2.50", "N 3.22 -1.86 2.50", "N -3.22 -1.86 2.50"]}, "warnings_in_any_run_including_those_set_aside": {"cutoff_below_recommended": "The cutoff of 420 eV is below the recommended 500 eV.", "lost_moment": "An atom or the cell lost its initial magnetic moment."}, "run_times": ["a first look at one charge, with several r²SCAN relaxations side by side, in our DFT code (97 atoms): 251 s on 16 vCPUs (AMD EPYC).", "a stretch of the search, which is many r²SCAN relaxations and elastic bands, in our DFT code, 2 runs (97 to 301 atoms): 1,520 to 3,565 s each on 16 vCPUs (AMD EPYC).", "r²SCAN single point, in our DFT code, 2 runs (97 atoms): 17 to 21 s each on 16 vCPUs (AMD EPYC).", "r²SCAN single point, at the higher cutoff and on the finer mesh, in our DFT code, 3 runs (301 atoms): 365 to 623 s each on 16 vCPUs (AMD EPYC).", "relaxations in r²SCAN and then in HSE06, in our DFT code (97 atoms): 108 s on 16 vCPUs (AMD EPYC).", "elastic bands in r²SCAN and then in HSE06, with their ends' relaxations, in our DFT code, 2 runs (97 atoms): 272 to 618 s each on 16 vCPUs (AMD EPYC).", "HSE06 single point, in our DFT code (97 atoms): 62 s on 16 vCPUs (AMD EPYC).", "r²SCAN single points that test a closed shell against spin-polarised states, in our DFT code, 3 runs (97 to 301 atoms): 54 to 514 s each on 16 vCPUs (AMD EPYC)."]}